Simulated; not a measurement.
{"formula": "La3ZnAlS7", "space_group": "P6_3", "property": "Seebeck coefficient against doping and temperature", "of": {"carriers": "electrons"}, "method": {"name": "Boltzmann equation at a constant relaxation time, on HSE06's bands with spin–orbit coupling, as our own script fitted them to its levels and r²SCAN's", "program": "The DFT code and BoltzTraP2 26.3.1", "known_error": "In our only tests with gaps over 1 eV in r²SCAN, on three oxides and TiCoSb, whose gaps reach 2.2 eV, it fell short of all 14 measured coefficients, typically by a third. Our checks add no k-points between the lines that a note describes, so a value can occasionally be off by several times what they show, above all where many bands cross near an edge, as in a supercell."}, "notes": ["Each mass is that of one parabolic band with as many electrons and the same conductivity or Seebeck coefficient.", "The values without an axis are for grains of all orientations side by side.", "While one sign of carrier conducts, the coefficient depends on how the relaxation time changes with energy, and not on its length. The second set of values has scattering in proportion to the density of states, which in doped crystals missed measurements by more, nearly always falling short, and sometimes had the wrong sign.", "The highest power factor is sought among the dopings of 10¹⁷ to 10²¹ per cm³ that give the coefficient the carriers' own sign, and leave the Fermi level within 0.5 eV of the gap.", "Doping only moves the Fermi level in the static crystal's bands, which is crude at 10²¹ per cm³. Phonon drag and polarons are left out, and whether the crystal can be so doped or so heated isn't calculated.", "The remaining notes are on the crystal's structure and ground state.", "The gap in r²SCAN is typically 20 to 30% too narrow, by our tests."], "caution": "The crystal's structure or ground state is in some doubt; see the notes after the results.", "structure": {"cell": {"a": 10.277, "c": 6.118}, "sites": [["La", "6c", 0.1377, 0.3752, 0], ["Zn", "2a", 0, 0, 0.0635], ["Al", "2b", "1/3", "2/3", 0.4189], ["S", "2b", "1/3", "2/3", 0.7827], ["S", "6c", 0.0927, 0.2486, 0.5334], ["S", "6c", 0.1037, 0.5831, 0.2723]], "relaxed_in": "r²SCAN", "starting_structure": "a calculated one from the Materials Project"}, "values": {"net_doping_per_cm3": [1e+18, 1e+19, 1e+20, 1e+21], "seebeck_coefficient_microvolt_per_K": {"300 K": [-582, -384, -189, -37], "600 K": [-650, -452, -255, -79], "900 K": [-691, -493, -296, -110]}, "seebeck_coefficient_with_scattering_by_density_of_states_microvolt_per_K": {"300 K": [-554, -356, -159, -11], "600 K": [-615, -417, -220, -56], "900 K": [-658, -460, -263, -82]}, "seebeck_coefficient_by_axis_microvolt_per_K": {"a": {"300 K": [-575, -377, -180, 0], "600 K": [-628, -430, -231, -34], "900 K": [-661, -462, -263, -68]}, "c": {"300 K": [-633, -435, -243, -105], "600 K": [-734, -535, -338, -141], "900 K": [-762, -564, -365, -158]}}, "conductivity_over_relaxation_time_1e18_per_ohm_m_s": {"300 K": [0.029, 0.29, 2.8, 18], "600 K": [0.023, 0.23, 2.2, 16], "900 K": [0.018, 0.18, 1.8, 14]}, "conductivity_over_relaxation_time_by_axis_1e18_per_ohm_m_s": {"a": {"300 K": [0.038, 0.38, 3.7, 17], "600 K": [0.027, 0.27, 2.6, 14], "900 K": [0.019, 0.19, 1.8, 11]}, "c": {"300 K": [0.01, 0.1, 1.1, 18], "600 K": [0.014, 0.15, 1.5, 19], "900 K": [0.017, 0.17, 1.7, 19]}}, "fermi_level_above_the_conduction_band_bottom_eV": {"300 K": [-0.12, -0.06, 0.01, 0.15], "600 K": [-0.29, -0.17, -0.04, 0.14], "900 K": [-0.48, -0.3, -0.11, 0.12]}, "conductivity_mass_in_electron_masses": {"300 K": [0.99, 0.99, 1.0, 1.6], "600 K": [1.2, 1.2, 1.3, 1.8], "900 K": [1.5, 1.5, 1.6, 2.1]}, "seebeck_mass_in_electron_masses": {"300 K": [2.0, 2.0, 1.9, 1.2], "600 K": [1.7, 1.7, 1.6, 1.4], "900 K": [1.5, 1.5, 1.5, 1.3]}, "highest_power_factor_over_relaxation_time_1e10_W_per_m_K2_s": {"300 K": 10, "600 K": 17, "900 K": 21}, "doping_at_that_power_factor_per_cm3": {"300 K": 1e+20, "600 K": 3e+20, "900 K": 4e+20}, "seebeck_coefficient_at_that_power_factor_microvolt_per_K": {"300 K": -167, "600 K": -179, "900 K": -184}, "gap_of_these_bands_eV": 3.25}, "ground_state": {"method": "r²SCAN", "program": "dft", "energy_above_hull_meV_per_atom": 7, "magnetic_order": "none"}, "notes_on_the_results": {"notes": ["The bands are r²SCAN's, corrected by a fit to HSE06's own levels at 46 k-points. Near the edges the fit misses a point that is left out of it by about 8 meV, on average.", "The bands have a gap of 3.25 eV. HSE06 places f bands only roughly, so these results would be unreliable if the narrow f bands of La lay near a band edge, which this calculation doesn't tell.", "Within 0.3 eV of their bottom, the conduction bands have minima at K (2 valleys), at a point near k = (0, 0, 0.23) (2 valleys, 0.14 eV higher) and at a point near k = (0.5, 0, 0.15) (6 valleys, 0.24 eV higher). Here k is in the reciprocal axes of the conventional cell. Valleys with a barrier of under 15 meV between them count as one. Where two bands cross, the interpolation can make the crossing look like a valley.", "The sums count the calculated bands' states within 1.2 eV of the band edges, with BoltzTraP2's limit on the Fermi function's argument (fd._FD_XMAX) set to 60. For the second set, our script finds the mean squared velocity at each energy in bins of 0.005 meV, on up to eight randomly shifted k-meshes.", "BoltzTraP2 interpolated the bands from 330 k-points that symmetry leaves distinct, and misses further points near the edges by about 3 meV. The crystal's lattice planes lie up to 8.9 Å apart, so each k-point near a band edge was put on a line of 16 across the zone, at right angles to those planes. As a check, the sums were repeated with lines of half as many, with other random shifts. That changes the given tables of Seebeck coefficients and conductivities by 4% or less, with a coefficient's size taken as at least 86 μV/K and at most 500.", "The remaining notes are on the crystal's structure and ground state.", "The crystal's relaxation moved far from the starting structure."]}, "run_times": {"this_property": ["r²SCAN+SOC single point with band energies, 6 runs (24 atoms, 36 k-points): from 34 s (bands at 3 k-points) to 1.8 min (bands at 43 k-points) on 16 vCPUs (AMD EPYC), summing to 5.9 min.", "Gaussian-process model of a hybrid's correction to the bands, 4 runs: 1 to 3 s each on 4 vCPUs (Intel Xeon), summing to 8 s.", "HSE06+SOC single point with band energies, 7 runs (24 atoms, 12 k-points, bands at 6 k-points, light settings): 5.2 to 7.1 min each on 32 vCPUs (AMD EPYC), summing to 40 min.", "r²SCAN+SOC single point with band energies, 4 runs (24 atoms, 36 k-points): from 2.5 min (bands at 64 k-points) to 6.1 min (bands at 63 k-points) on 16 vCPUs (Intel Xeon), summing to 16 min.", "BoltzTraP2, band interpolation and Boltzmann transport, 2 runs (24 atoms): 38 s (62 bands, 330 irreducible k-points) and 38 s (64 bands, 105 irreducible k-points) on 4 vCPUs (AMD EPYC).", "BoltzTraP2, band interpolation and search for valleys (24 atoms, 62 bands, 82 irreducible k-points): 4 s on 4 vCPUs (AMD EPYC).", "Together these used 27 vCPU-hours."]}}